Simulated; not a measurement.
{"formula": "MnMoSe4", "space_group": "Cm", "property": "orbital make-up of the electronic states", "method": {"name": "r²SCAN+rVV10, with Löwdin's projections of the states", "program": "our DFT code", "known_error": "In our tests on 61 crystals, our DFT code and VASP agreed within 0.05 eV on a centre and 1 point on a share nine times in ten, but another choice of orbitals often changes a share by 10 to 60% of itself, and typically moves a centre by 0.1 eV, or by 0.3 for an early metal's d and 0.7 for a metal's p."}, "notes": ["Our DFT code projects the states on free atoms' orbitals, made orthogonal by Löwdin's method, and our own script averages over energy, so counts and shares are approximate.", "A shell's centre is the mean energy of the middle 80% of its filled states, over all its element's atoms, and its marks are the means around their 10% and 90% points. Its count includes its share of the bonds, so a formally empty shell has one too.", "Energies are from the valence-band top, and states are counted down to −12 eV, or −17 for Mo 4d and Se 4p. A shell may have gaps between its marks, so its centre is a mean and needn't be a level. Weight in a distant band can pull a mark far out, and the centre too.", "The shares of the highest filled and the lowest empty state are means over any states that are degenerate with them. Those within 0.3 eV can differ, since a flatter band nearby can outweigh that state.", "The rest of the states lies in shells that aren't named, such as most elements' outer s, or in no orbital, as between the atoms. Most metals' empty p shells aren't projected on, so their neighbours' counts and shares take in part of that weight.", "These states are calculated without spin–orbit coupling, which would split Se 4p.", "The remaining notes are on the crystal's structure and ground state.", "r²SCAN+rVV10 can choose the wrong magnetic order, or give one to a crystal that really has none."], "caution": "The crystal's structure or ground state is in some doubt; see the notes after the results.", "structure": {"cell": {"a": 13.522, "b": 3.405, "c": 6.005, "beta": 114.5}, "sites": [["Mn", "2a", 0, 0, 0], ["Mo", "2a", 0.495, 0, 0.5567], ["Se", "2a", 0.111, 0, 0.452], ["Se", "2a", 0.3868, 0, 0.0783], ["Se", "2a", 0.631, 0, 0.9896], ["Se", "2a", 0.8607, 0, 0.5756]], "relaxed_in": "r²SCAN+rVV10", "starting_structure": "a calculated one from the Alexandria database"}, "values": {"filled_shells": {"Mn 3d": {"electrons_per_atom": 5.5, "centre_eV": -3.34, "lower_mark_eV": -5.0, "upper_mark_eV": -1.5}, "Mo 4d": {"electrons_per_atom": 5.1, "centre_eV": -3.08, "lower_mark_eV": null, "upper_mark_eV": -0.6}, "Se 4p": {"electrons_per_atom": 4.3, "centre_eV": -3.44, "lower_mark_eV": -5.5, "upper_mark_eV": -1.2}}, "shares_within_0.3_eV_of_the_valence_band_top_percent": {"Se 4p": 48, "Mo 4d": 36, "Mn 3d": 12, "the rest": 4}, "shares_within_0.3_eV_of_the_conduction_band_bottom_percent": {"Se 4p": 53, "Mo 4d": 27, "Mn 3d": 17, "the rest": 3}, "shares_of_the_highest_filled_state_percent": {"Se 4p": 55, "Mo 4d": 28, "Mn 3d": 15, "the rest": 3}, "shares_of_the_lowest_empty_state_percent": {"Se 4p": 50, "Mo 4d": 34, "Mn 3d": 12, "the rest": 4}}, "ground_state": {"method": "r²SCAN+rVV10", "program": "our DFT code", "energy_above_hull_meV_per_atom": 158, "magnetic_order": "antiferromagnetic"}, "notes_on_the_results": {"notes": ["Part of Mo 4d lies far down, among the s bands, which pull its lower mark down to −7.4 eV, so that isn't given as a value.", "The remaining notes are on the crystal's structure and ground state.", "The crystal's relaxation moved far from the starting structure.", "Calculated moments can open a gap as narrow as this crystal's in one that is really a metal, as r²SCAN's do in TaSe₂, though a real gap may also be wider."]}, "run_times": {"this_property": ["Our DFT code, r²SCAN+rVV10 single point with density of states (12 atoms, 9×9×9 k-mesh, 17×17×17 k-mesh for the density of states, spin-polarised): 13 min on 16 vCPUs (Intel Xeon)."]}}